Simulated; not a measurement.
{"reaction": "[Mg(H₃SiO₄)(H₂O)₅]⁺ ⇌ [Mg(H₃SiO₄)(OH)(H₂O)₄] + H⁺", "what": "Loss of a proton from Mg(II) with 1 × silicate, at a net charge of +1", "ligand": {"name": "silicate", "as_a_neutral_molecule": "H₄SiO₄", "SMILES_without_its_movable_protons,_and_with_its_donors_numbered": "[O-:1][Si]([O-:2])([O-:3])[O-:4]"}, "about": "An equilibrium in water at 25 °C and infinite dilution, of the sort that decides what wet etches, cleans and polishes dissolve and keep in solution. A complex here has one central atom, and is given in its lowest form found, with whatever number of bound waters that has. Ions and ligands are crossed to fill series, so many of these species would really precipitate, polymerise or react further, or form too slowly to be seen, and none of that is considered.", "series": ["Loss of a proton from M(II) with 1 × silicate, at a net charge of +1", "Loss of a proton from Mg(II) with 1 × L, at a net charge of +1", "Loss of a proton from Mg(II) with n × silicate, at a net charge of +2 − n", "Loss of a proton from Mg(II) with 1 × silicate, at a net charge of q"], "method": {"solvent": "There are two models of the water, both inside a continuum. The fuller one gives each solute 12 explicit outer waters, beyond any that are bound to its centre. The other has no outer waters. The continuum has no hydrogen bonds, and hydrates small or highly charged ions too weakly, so without outer waters a reaction that neutralises charge is often too favourable by many powers of ten.", "structures": "The learned potential OrbMol-v2, with a cheap continuum and corrections from DFT, searched the number of bound waters, the donors, the protons' places, the shape and the conformation. The lowest forms were then relaxed in B3LYP-D4 by PySCF, in C-PCM water with SMD's radii, with def2-SVP on H to F, def2-TZVP on heavier atoms (less the main groups' f functions), and diffuse functions on N, chalcogens and halogens. They were ranked by their free energy in ωB97M-V, the main method, less 8 kJ/mol for each bound water, which is our estimate of its gain from outer waters. The lowest was given outer waters, as were any close second and any likely form with one or two more bound waters, which may last only among outer ones. The lowest of those was then taken, by that method and the potential's vibrations, or by DFT's own where those were in doubt. It's used in every method. The model with no outer waters uses the form from which that cluster was begun, which needn't be its own lowest. Except under its clusters, a species is described below as it is with no outer waters.", "outer_waters": "The learned potential searched about 250 arrangements of the outer waters on that form, and B3LYP-D4 relaxed the whole of the likeliest cluster in which the solute keeps its protons and ligands. Its vibrations are from one-sided differences of DFT's forces, less the potential's estimate of their anharmonic error. A solute X has the chemical potential of X(H₂O)₁₂, less that of (H₂O)₁₂ at a twelfth of the liquid's concentration. One minimum so stands for the liquid's many arrangements. Bound waters may come off as it relaxes, which leaves more than 12 outer ones, and those further ones are subtracted at water's own chemical potential. The solute's conformation isn't searched again among the waters, so it may keep an inner hydrogen bond that they would really open. A free ligand, or an ion with only water's ligands, usually has the mean of two or three independent searches. Any CCSD(T) value with outer waters is ωB97M-V's, plus what CCSD(T) changes in the reaction without them, in which each proton is for this counted as H₃O⁺ less H₂O. There is none if a species has another form among the waters.", "free_energies": "All methods share the terms for nuclear motion: a rigid rotor with B3LYP-D4's unscaled harmonic vibrations, from differences of its forces, with Grimme's free-rotor entropy for modes under about 100 cm⁻¹. Small imaginary wavenumbers, which waters' nearly free turns often give, count as real. The terms include the spin's multiplicity and the symmetry number, which for a complex and its clusters is that of its donors on the nearest ideal polyhedron, halved if it's chiral and its ligand isn't. A linear complex has the whole molecule's, if that is larger. Other forms, conformers and orbital degeneracy aren't counted. Solutes are at 1 mol/L, and water is the pure liquid.", "energies": "Final energies are single points by PySCF, in the def2-TZVPD basis with density fitting, in SMD's continuum of water at 25 °C, with SMD18's radii for Br and I and at least 2 Å for each metal. Elements past Kr have def2's scalar-relativistic core potentials, and there is no other relativity, no spin–orbit coupling and no counterpoise correction. The second continuum is C-PCM, with 1.2 times the van der Waals radii (1.32 Å for H, and at least 2.4 Å for metals) and no surface tensions. The values in a vacuum are on the same structures. There most ions with two or more negative charges don't bind their last electrons, which only the basis holds in.", "water": "With outer waters, a water molecule's chemical potential is the step from (H₂O)₁₂ to (H₂O)₁₃, by the means of about 16 searches of each. Without them, it's that of one molecule in the continuum, at 55.34 mol/L.", "protons": "With outer waters, the proton's chemical potential is calculated, as the step from (H₂O)₁₂ to H⁺(H₂O)₁₂. Without them it isn't calculated: its hydration free energy is −1112.5 kJ/mol, which Tissandier and colleagues derived from measurements (as given by Kelly, Cramer and Truhlar, J. Phys. Chem. B 111, 408).", "properties": "Charges, spins and Wiberg's bond orders are of ωB97M-V's orbitals in SMD, in intrinsic atomic orbitals that are built on the free atoms' Hartree–Fock orbitals. The frontier levels are that calculation's too, where the lowest empty one is often a diffuse state, and the dipole is about the centre of mass.", "tests": "Of 464 species that were searched again with twice the starts, 13 came out over 14 kJ/mol lower with outer waters, which is 2.5 powers of ten in a constant, and 13 as much higher. The largest fall was 25 kJ/mol. Of 925 searches of outer waters on ions that had several, 1 ended over 25 kJ/mol above their middle one, or the lower of two. Such a stray is left out, but wouldn't be noticed in a complex with a ligand, which nearly always has only one. In 189 reactions with no outer waters, ωB97M-V/def2-QZVPPD was 2.9 kJ/mol from the main method on average (4.2% of their free energies' mean size). In 189 reactions with no outer waters, ωB97M-V by Psi4 was 0.9 kJ/mol from the main method on average (1.3% of their free energies' mean size).", "runs": "The runs below include those on rival forms, whose warnings needn't apply to the forms that are used."}, "results": [{"model": "with 12 outer waters", "equation": "[Mg(H₃SiO₄)(H₂O)₅]⁺ ⇌ [Mg(H₃SiO₄)(OH)(H₂O)₄] + H⁺", "known_error": "Against 183 pKa values of complexes and oxoacids that were measured, or follow from measured constants, ωB97M-V's values with 12 outer waters were 1.6 powers of ten off on average (26% of their mean size), with a mean error of −0.3. The other methods' average misses were: PBE0-D3(BJ) 2.2, r²SCAN-D4 2.6, CCSD(T) 2.1 (on 81). Between like-charged cases that differ only in the ion or the ligand, the 1548 changes were off by 55% of their measured mean size, and 90% of the 1221 of a power of ten or more had the right sign. Within one oxidation state, the 563 changes were off by 80% of their measured mean size, and 85% of the 362 of a power of ten or more had the right sign. The check of ωB97M-V, whose marks were 2 powers of ten, 50% and 85%, was missed. For the 50 with this case's charges, the mean error was −0.1, with a standard deviation of 2.5. For the 5 with this ion, the mean error was −1.9, with a standard deviation of 2.0. For the 2 with this ligand, the mean error was +1.0.", "scatter": "Independent searches of one solute's outer waters scatter by about 6 kJ/mol, which here is a standard deviation of about 1.4 in the value.", "pKa": {"ωB97M-V": 9.6, "PBE0-D3(BJ)": 8.2, "r²SCAN-D4": 7.2}, "agreement": "The 3 methods agree in sign, and span 2.4, or 25% of ωB97M-V's value. They share the structures and the model of the water, whose errors aren't in that spread."}, {"model": "with no outer waters", "equation": "[Mg(H₃SiO₄)(H₂O)₅]⁺ ⇌ [Mg(H₃SiO₄)(OH)(H₂O)₄] + H⁺", "known_error": "Against 184 pKa values of complexes and oxoacids that were measured, or follow from measured constants, ωB97M-V's values with no outer waters were 3.7 powers of ten off on average (61% of their mean size), with a mean error of −1.6. The other methods' average misses were: PBE0-D3(BJ) 3.7, r²SCAN-D4 3.6, LC-ωPBE-D3(BJ) 3.8, CCSD(T) 4.3 (on 98). Between like-charged cases that differ only in the ion or the ligand, the 1583 changes were off by 91% of their measured mean size, and 87% of the 1256 of a power of ten or more had the right sign. Within one oxidation state, the 564 changes were off by 118% of their measured mean size, and 85% of the 363 of a power of ten or more had the right sign. The check of ωB97M-V, whose marks were 2 powers of ten, 50% and 85%, was missed. For the 50 with this case's charges, the mean error was −2.6, with a standard deviation of 3.1. For the 5 with this ion, the mean error was −0.4, with a standard deviation of 2.3. For the 2 with this ligand, the mean error was +2.7.", "pKa": {"ωB97M-V": 11.4, "PBE0-D3(BJ)": 13.7, "r²SCAN-D4": 12.2, "LC-ωPBE-D3(BJ)": 14.1}, "agreement": "The 4 methods agree in sign, and span 2.7, or 24% of ωB97M-V's value. They share the structures and the model of the water, whose errors aren't in that spread.", "in_another_continuum": {"ωB97M-V in C-PCM": 11.4}}], "free_energy's_parts_kJ_per_mol": {"ωB97M-V energy in a vacuum": 1110.4, "ωB97M-V SMD solvation": 119.2, "the protons' cited hydration": -1112.5, "B3LYP-D4 nuclear motion, with spin and symmetry": -51.8, "total with no outer waters": 65.2, "ωB97M-V change to the model with outer waters": -10.6, "total with 12 outer waters": 54.5}, "species": [{"species": "[Mg(H₃SiO₄)(H₂O)₅]⁺", "spin": "singlet", "coordination_number": 6, "shape": "octahedral", "opposite_each_other": ["H₂O and H₂O", "H₂O and H₂O", "H₂O and O of H₃SiO₄"], "bonds_to_the_centre": [{"donor": "O of H₃SiO₄", "B3LYP-D4_lengths_Å": [1.989], "ωB97M-V_bond_orders": [0.12]}, {"donor": "H₂O", "B3LYP-D4_lengths_Å": [2.105, 2.109, 2.109, 2.121, 2.14], "ωB97M-V_bond_orders": [0.09, 0.09, 0.09, 0.09, 0.09]}], "ωB97M-V_charges_e": {"Mg": 1.66, "H₃SiO₄": -0.82, "H₂O, on average": 0.03}, "the_ligands'_movable_protons_are_on": {"O": 3}, "most_positive_proton": {"on": "O", "ωB97M-V_charge_e": 0.432, "B3LYP-D4_bond_length_Å": 0.97}, "ωB97M-V_levels_eV": {"highest filled": -10.547, "lowest empty": 0.391}, "ωB97M-V_dipole_D": 14.71, "ωB97M-V_SMD_solvation_energy_kJ_per_mol": -356.4, "B3LYP-D4_zero_point_energy_kJ_per_mol": 446.1, "symmetry_number": 4, "searched": {"relaxations by the learned potential": 660, "constitutions ranked by DFT": 40, "forms that DFT began to relax": 12}, "other_forms": [{"form": "[Mg(H₃SiO₄)(H₂O)₄]⁺", "spin": "singlet", "shape": "trigonal bipyramidal", "donors": {"O of H₃SiO₄": 1, "H₂O": 4}, "the_ligands'_movable_protons_are_on": {"O": 3}, "free_energy_above_it_with_no_outer_waters_kJ_per_mol": {"ωB97M-V": 3.7, "PBE0-D3(BJ)": 1.5, "r²SCAN-D4": 5.9, "LC-ωPBE-D3(BJ)": 0.2}}, {"form": "[Mg(H₃SiO₄)(H₂O)₄]⁺", "spin": "singlet", "shape": "octahedral", "donors": {"OH of H₃SiO₄": 1, "O of H₃SiO₄": 1, "H₂O": 4}, "the_ligands'_movable_protons_are_on": {"O, bound to the centre": 1, "O": 2}, "free_energy_above_it_with_no_outer_waters_kJ_per_mol": {"ωB97M-V": 14.3, "PBE0-D3(BJ)": 14.4, "r²SCAN-D4": 17.6, "LC-ωPBE-D3(BJ)": 9.3}}], "B3LYP-D4_harmonic_wavenumbers_cm⁻¹": "73i 42 76 84 93 104 118 131 134 143 145 167 169 176 185 212 226 230 248 259 266 283 291 302 302 312 321 350 364 367 382 390 394 469 472 479 495 506 509 684 740 772 786 812 853 885 900 1060 1573 1579 1582 1599 1604 3475 3544 3762 3766 3767 3806 3808 3810 3814 3816 3836 3840 3841", "B3LYP-D4_atoms_Å": "Mg 0.000 0.000 0.000; O 1.966 0.180 0.239; Si 2.854 1.475 0.093; O 2.692 2.243 -1.378; O 2.277 2.593 1.186; O 4.480 1.262 0.268; O 0.211 -1.740 -1.165; O -0.316 1.654 1.289; O 0.019 1.300 -1.699; O -2.072 -0.117 -0.374; O -0.298 -1.266 1.660; H 0.902 1.704 -1.843; H -0.465 -1.972 -1.821; H -1.022 2.287 1.084; H -2.512 0.634 -0.804; H -0.648 -2.161 1.527; H 2.617 3.500 1.157; H 3.255 1.946 -2.108; H 4.778 0.648 0.956; H 1.064 -1.881 -1.605; H -2.658 -0.380 0.353; H -0.254 0.946 -2.559; H 0.508 2.184 1.382; H -0.746 -0.924 2.449", "its_clusters_with_outer_waters": [{"hydrogen_bonds_given_to_the_outer_waters": 11, "hydrogen_bonds_taken_from_them": 5, "ωB97M-V_charge_on_them_e": 0.34, "B3LYP-D4_bonds_to_the_centre_Å": {"O of H₃SiO₄": [2.01], "H₂O": [2.106, 2.107, 2.125, 2.136, 2.176]}, "ωB97M-V_chemical_potential_less_that_with_no_outer_waters_kJ_per_mol": -13.2}], "the_first_cluster's_B3LYP-D4_atoms_Å": "Mg 0.000 0.000 0.000; O 1.968 0.320 0.254; Si 2.766 1.672 -0.019; O 2.623 2.143 -1.616; O 2.038 2.880 0.839; O 4.372 1.591 0.295; O 0.070 -1.596 -1.402; O -0.354 1.624 1.341; O -0.068 1.372 -1.687; O -2.089 -0.149 -0.223; O -0.029 -1.449 1.529; H 0.817 1.767 -1.854; H -0.347 -1.313 -2.248; H -1.224 2.073 1.223; H -2.634 0.536 0.217; H -0.727 -2.117 1.389; H 2.266 3.830 0.662; H 2.957 1.464 -2.266; H 4.713 0.885 0.901; H 0.982 -1.896 -1.645; H -2.459 -1.023 -0.007; H -0.296 0.855 -2.499; H 0.365 2.291 1.246; H -0.173 -1.054 2.421; O -0.238 0.192 3.711; H -1.078 0.237 4.191; H -0.321 0.853 2.984; O 2.666 -2.203 -1.973; H 2.915 -3.050 -2.372; H 2.996 -2.228 -1.038; O 3.456 0.149 -3.222; H 3.033 0.159 -4.094; H 3.179 -0.706 -2.811; O -2.919 2.315 0.738; H -2.848 2.722 -0.159; H -3.612 2.796 1.214; O 2.686 5.434 0.243; H 2.741 5.326 -0.740; H 1.959 6.056 0.393; O 2.917 4.746 -2.396; H 2.160 4.987 -2.951; H 2.794 3.786 -2.192; O 3.261 -1.881 0.652; H 2.729 -2.459 1.219; H 2.721 -1.024 0.551; O 5.253 -0.458 1.862; H 4.618 -1.116 1.482; H 6.132 -0.763 1.591; O -1.042 -0.323 -3.586; H -0.760 -0.379 -4.511; H -1.956 0.066 -3.592; O -1.901 -2.963 0.069; H -2.202 -3.866 -0.109; H -1.210 -2.766 -0.600; O -3.427 0.963 -3.414; H -3.123 1.718 -2.856; H -4.073 0.491 -2.867; O -2.307 2.950 -1.828; H -1.416 2.525 -1.773; H -2.162 3.836 -2.192"}, {"species": "[Mg(H₃SiO₄)(OH)(H₂O)₄]", "spin": "singlet", "coordination_number": 6, "shape": "octahedral", "opposite_each_other": ["H₂O and H₂O", "H₂O and O of H₃SiO₄", "H₂O and OH"], "bonds_to_the_centre": [{"donor": "O of H₃SiO₄", "B3LYP-D4_lengths_Å": [2.005], "ωB97M-V_bond_orders": [0.12]}, {"donor": "OH", "B3LYP-D4_lengths_Å": [2.041], "ωB97M-V_bond_orders": [0.12]}, {"donor": "H₂O", "B3LYP-D4_lengths_Å": [2.121, 2.133, 2.138, 2.201], "ωB97M-V_bond_orders": [0.09, 0.09, 0.09, 0.07]}], "ωB97M-V_charges_e": {"Mg": 1.65, "H₃SiO₄": -1.01, "OH": -0.73, "H₂O, on average": 0.02}, "the_ligands'_movable_protons_are_on": {"O": 3}, "most_positive_proton": {"on": "O", "ωB97M-V_charge_e": 0.43, "B3LYP-D4_bond_length_Å": 0.97}, "ωB97M-V_levels_eV": {"highest filled": -10.047, "lowest empty": 0.47}, "ωB97M-V_dipole_D": 17.4, "ωB97M-V_SMD_solvation_energy_kJ_per_mol": -237.3, "B3LYP-D4_zero_point_energy_kJ_per_mol": 413.3, "symmetry_number": 1, "searched": {"relaxations by the learned potential": 220, "constitutions ranked by DFT": 30, "forms that DFT began to relax": 9}, "other_forms": [{"form": "[Mg(H₃SiO₄)(OH)(H₂O)₃]", "spin": "singlet", "shape": "trigonal bipyramidal", "donors": {"O of H₃SiO₄": 1, "H₂O": 3, "OH": 1}, "the_ligands'_movable_protons_are_on": {"O": 3}, "free_energy_above_it_with_no_outer_waters_kJ_per_mol": {"ωB97M-V": 1.4, "PBE0-D3(BJ)": 0.9, "r²SCAN-D4": 5.1, "LC-ωPBE-D3(BJ)": -0.8}}], "B3LYP-D4_harmonic_wavenumbers_cm⁻¹": "27 47 65 77 89 96 113 134 135 150 161 176 196 210 213 235 245 264 281 286 294 300 308 323 336 346 365 381 396 402 425 441 463 478 494 508 521 669 736 763 814 822 868 908 953 1033 1273 1559 1580 1583 1600 2718 3456 3496 3764 3765 3808 3812 3817 3818 3838 3839 3840", "B3LYP-D4_atoms_Å": "Mg 0.000 0.000 0.000; O -1.170 -0.479 -1.556; Si -2.593 -1.133 -1.311; O -3.349 -1.792 -2.630; O -3.567 0.106 -0.718; O -2.564 -2.369 -0.227; O -0.469 -1.645 1.112; O -1.525 1.326 0.699; O 0.899 1.536 -1.154; O 1.580 -1.434 -0.538; O 1.206 0.775 1.579; H 1.858 1.679 -1.121; H 1.172 -1.977 0.176; H -0.534 -1.575 2.074; H 1.768 0.146 2.060; H -1.658 1.411 1.655; H -3.565 -1.190 -3.357; H -4.438 -0.135 -0.369; H -1.778 -2.200 0.406; H 0.671 1.525 -2.097; H -2.394 1.044 0.327; H 1.757 1.562 1.444; H 2.490 -1.262 -0.250", "its_clusters_with_outer_waters": [{"hydrogen_bonds_given_to_the_outer_waters": 9, "hydrogen_bonds_taken_from_them": 5, "ωB97M-V_charge_on_them_e": 0.12, "B3LYP-D4_bonds_to_the_centre_Å": {"O of H₃SiO₄": [2.041], "H₂O": [2.073, 2.141, 2.144, 2.196], "OH": [2.073]}, "ωB97M-V_chemical_potential_less_that_with_no_outer_waters_kJ_per_mol": -30.9}], "the_first_cluster's_B3LYP-D4_atoms_Å": "Mg 0.000 0.000 0.000; O -0.985 -0.907 -1.541; Si -2.483 -1.436 -1.420; O -3.009 -2.336 -2.690; O -3.511 -0.119 -1.324; O -2.698 -2.305 -0.023; O -0.890 -1.196 1.440; O -1.637 1.462 0.049; O 1.023 1.186 -1.357; O 1.674 -1.337 -0.061; O 0.826 1.174 1.589; H 1.894 1.618 -1.223; H 1.630 -1.948 0.705; H -1.323 -0.679 2.133; H 1.501 0.731 2.155; H -1.895 1.620 0.986; H -2.395 -3.050 -2.994; H -4.295 -0.269 -0.759; H -2.018 -1.952 0.661; H 0.729 1.371 -2.282; H -2.422 1.087 -0.410; H 1.175 2.080 1.380; H 2.549 -0.899 0.033; O 1.189 -0.648 -5.059; H 1.102 -1.265 -4.286; H 2.142 -0.574 -5.217; O 0.737 -2.251 -2.914; H 1.474 -2.392 -2.300; H 0.065 -1.709 -2.371; O -5.202 -1.324 0.681; H -4.340 -1.799 0.624; H -5.166 -0.842 1.521; O 1.114 -2.433 2.415; H 0.232 -1.995 2.108; H 0.898 -3.284 2.821; O -1.606 1.749 2.787; H -0.664 1.588 2.547; H -1.629 2.648 3.148; O -0.616 3.943 -0.671; H -1.247 4.615 -0.373; H -1.047 3.079 -0.470; O -1.126 -4.163 -3.498; H -0.346 -3.592 -3.282; H -1.060 -4.921 -2.898; O 1.654 3.666 0.905; H 0.880 3.854 0.322; H 2.360 3.352 0.301; O 4.029 -0.023 0.661; H 3.708 -0.097 1.593; H 4.893 -0.460 0.638; O 0.159 1.603 -3.895; H 0.550 0.835 -4.386; H 0.537 2.391 -4.313; O 3.469 2.282 -0.682; H 4.161 2.526 -1.314; H 3.801 1.489 -0.193; O 2.661 -0.310 3.005; H 2.154 -1.162 2.958; H 2.886 -0.169 3.937"}], "run_times": ["a search by a learned potential (OrbMol-v2, with a cheap continuum), with single points by B3LYP-D4 in C-PCM water in PySCF (27 atoms): 314 s on 16 vCPUs (AMD EPYC).", "relaxation of the likeliest forms by B3LYP-D4 in C-PCM water, in PySCF, 5 runs (20 to 27 atoms): 120 to 797 s each on 8 vCPUs (AMD EPYC).", "a search by a learned potential (OrbMol-v2, with a cheap continuum), with single points and forces by B3LYP-D4 in C-PCM water in PySCF, 3 runs (23 to 27 atoms): 301 to 527 s each on 16 vCPUs (AMD EPYC, Intel Xeon).", "a search by a learned potential (OrbMol-v2, with a cheap continuum), with single points by B3LYP-D4 in C-PCM water in PySCF (3 atoms): 18 s on 8 vCPUs (AMD EPYC).", "relaxation of the likeliest forms by B3LYP-D4 in C-PCM water, in PySCF (3 atoms): 17 s on 4 vCPUs (AMD EPYC).", "vibrations by B3LYP-D4 in C-PCM water, in PySCF (3 atoms): 5 s on 4 vCPUs (AMD EPYC).", "def2-TZVPD single points in PySCF, in four functionals in SMD water, and in ωB97M-V also in C-PCM and a vacuum, 13 runs (3 to 24 atoms): 11 to 1,054 s each on 4 vCPUs (AMD EPYC, Intel Xeon).", "vibrations by B3LYP-D4 in C-PCM water, in PySCF, 6 runs (20 to 24 atoms): 348 to 814 s each on 16 vCPUs (AMD EPYC, Intel Xeon).", "a search of outer waters by a learned potential (OrbMol-v2, with a cheap continuum), 2 runs (59 to 60 atoms): 615 to 1,116 s each on 32 vCPUs (AMD EPYC, Intel Xeon).", "relaxation with outer waters by B3LYP-D4 in C-PCM water, in PySCF, 2 runs (59 to 60 atoms): 822 to 825 s each on 16 vCPUs (AMD EPYC).", "vibrations with outer waters by B3LYP-D4 in C-PCM water, in PySCF, 6 runs (59 to 60 atoms): 1,991 to 2,792 s each on 32 vCPUs (AMD EPYC).", "def2-TZVPD single points in PySCF, in three functionals in SMD water, 2 runs (59 to 60 atoms): 950 to 963 s each on 32 vCPUs (AMD EPYC)."]}